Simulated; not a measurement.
{"formula": "GaAs", "space_group": "F-43m", "property": "a dopant's or impurity's charge states, levels and formation energy", "of": {"defect": "Si on As's site"}, "series": ["Guests on As's site in GaAs (F-43m)", "Si on As's site in different crystals"], "results": {"r²SCAN": {"method": {"name": "r²SCAN supercell at one k-point, searched from several starting structures in PBEsol, corrected for its size, and set against HSE06's band edges, with the energies of the states that are stable or nearly so from a larger supercell of 128 atoms at four k-points", "program": "VASP 6.6.1 for the supercells and the alignment of the band edges, and our DFT code for the host's permittivities, gap in HSE06 and competing phases, with our own scripts for the search, the relaxations and the size correction", "known_error": "As it's run here, 23 levels of single acceptors were 0.20 eV from measured ones on average, or 48% of their mean depth, and mostly too deep. It gave no value for 1 more, which may be the harder ones. The tests of the method as it's run here weren't blind: the calculation, and our rules for which values count, were refined after results on those cases had been seen, though nothing was fitted to them. With earlier builds and no larger supercell, a blind test missed our pass mark on 15 acceptors, whose depths were 0.20 eV from measured ones on average (75% of the mean depth), and mostly too large. Formation energies were checked only for 8 interstitial 3d metals in Si, and were 0.43 eV (16%) from measured ones on average, and mostly too low.", "formation_energies": "They are VASP's, all shifted by under 0.01 eV, which is our DFT code's difference from it on single points at a charge of −1, each with its own elements. That is because VASP's PAW files here are lighter."}, "values": {"host_band_gap_in_HSE06_eV": 1.36, "stable_charges": [0, -1], "transition_levels": [{"charges": "0/-1", "rests_on": "a hydrogen-like model with r²SCAN's band mass", "above_valence_band_eV": 0.03, "below_conduction_band_eV": 1.33, "kind": "shallow acceptor"}], "formation_energy_with_fermi_level_at_valence_band_top_eV": {"0": 0.92, "-1": 0.95}, "formation_energy_with_fermi_level_in_mid_gap_eV": 0.27, "growth_for_these_energies": {"favours_the_defect": "most", "chemical_potentials_from_elements_at_0_K_eV": {"Si": 0.0, "As": -0.9}, "in_equilibrium_with": ["elemental Ga", "elemental Si"]}}, "bader_charges": {"method": "Bader's partition of r²SCAN's density in our DFT code, on VASP's structures and spins, in units of e. They are usually much smaller than formal charges.", "by_the_cell's_charge": {"−1": {"guest": -0.2, "atom_that_it_replaces": -0.77, "nearest_neighbours": [{"element": "Ga", "count": 4, "mean_charge": 0.57, "in_the_perfect_crystal": 0.77}]}}}, "second_code": {"method": "Our DFT code repeated the stable states in r²SCAN as single points on VASP's structures and spins, with its own PAW files and its own energies of the elements. It then searched each for a lower electronic state, with the spin free and the atoms held. The structures, the band edges, any change in a larger supercell and any hydrogen-like estimate are taken from the first calculation, so those aren't checked.", "formation_energy_from_the_elements_in_mid_gap": {"VASP_eV": 1.18, "dft_eV": 1.18, "difference_as_percent": -0.3}, "search_by_charge": {"−1": "It found no state more than 0.05 eV lower."}}}, "HSE06": {"method": {"name": "HSE06 supercell at one k-point, with the atoms relaxed from where r²SCAN left them after a search in PBEsol, and corrected for its size, with r²SCAN's changes of energy in a larger supercell of 128 atoms at four k-points", "program": "Our DFT code, after the semilocal runs in VASP 6.6.1, with our own scripts for the search, the relaxations and the size correction", "known_error": "As it's run here, 22 levels of single acceptors were 0.12 eV from measured ones on average, or 29% of their mean depth. It gave no value for 2 more, which may be the harder ones. The tests of the method as it's run here weren't blind: the calculation, and our rules for which values count, were refined after results on those cases had been seen, though nothing was fitted to them."}, "values": {"host_band_gap_eV": 1.36, "stable_charges": [0, -1], "transition_levels": [{"charges": "0/-1", "above_valence_band_eV": 0.18, "below_conduction_band_eV": 1.17, "doubt": "Its hole may be widely spread, which in so small a cell makes it too deep"}]}}, "DD-RSH-CAM": {"method": {"name": "DD-RSH-CAM supercell at one k-point, with the atoms relaxed from where r²SCAN left them after a search in PBEsol, and corrected for its size, with r²SCAN's changes of energy in a larger supercell of 128 atoms at four k-points", "program": "Our DFT code, after the semilocal runs in VASP 6.6.1, with our own scripts for the search, the relaxations and the size correction", "known_error": "As it's run here, 20 levels of single acceptors were 0.53 eV from measured ones on average, or 122% of their mean depth, and mostly too deep. We count that as a miss. It gave no value for 4 more, which may be the harder ones. The tests of the method as it's run here weren't blind: the calculation, and our rules for which values count, were refined after results on those cases had been seen, though nothing was fitted to them."}, "values": {"host_band_gap_eV": 1.57, "stable_charges": [0, -1], "transition_levels": [{"charges": "0/-1", "above_valence_band_eV": 0.26, "below_conduction_band_eV": 1.31, "doubt": "Its hole may be widely spread, which in so small a cell makes it too deep"}]}}}, "agreement": "The functionals r²SCAN, HSE06 and DD-RSH-CAM agree that this defect can turn negative (an acceptor level), and that it is stable at a charge of 0 and −1. A level counts here however deep it is, and needn't dope the crystal. The one level that can be compared is (0/−1): r²SCAN, HSE06 and DD-RSH-CAM put it 2%, 13% and 17% of the way up their gaps, and differ by 15% of the gap. In r²SCAN it is taken as shallow, with a hydrogen-like model's depth. These results aren't independent: the hybrids start from r²SCAN's structures and spins, or from each other's, and try no other charge, and r²SCAN takes HSE06's band edges.", "formation_energy_from_the_elements_in_mid_gap": {"about": "The guest comes from its element at 0 K, and any atom that it replaces returns to its own, so no compound limits their chemical potentials. The Fermi level is in the middle of HSE06's gap, and each method has its own lowest charge there. The elements have r²SCAN's structures and magnetic orders in each method, but for weak moments and moves worth under 0.05 eV, and any change that r²SCAN found in a larger supercell is added in each. Unless it's noted otherwise, the r²SCAN and rev-vdW-DF2 values are VASP's, shifted by our DFT code's difference from it on single points in r²SCAN. The HSE06 value comes from the same code and supercells as its levels, with no dispersion forces. The rev-vdW-DF2 value comes from single points in VASP on r²SCAN's structures and spins, at each charge within 0.5 eV of the lowest in r²SCAN. HSE06's and rev-vdW-DF2's formation energies haven't been checked against measurements.", "r²SCAN": {"program": "VASP, shifted towards our DFT code", "charge": -1, "energy_eV": 1.18}, "HSE06": {"program": "our DFT code", "charge": -1, "energy_eV": 1.27, "by_charge_with_fermi_level_at_valence_band_top_eV": {"0": 1.77, "−1": 1.95}}, "rev-vdW-DF2": {"program": "VASP, shifted towards our DFT code", "charge": -1, "energy_eV": 0.99}, "agreement": {"on_the_sign": "they agree", "spread_eV": 0.28, "spread_as_percent_of_the_mean_size": 24}}, "explaining_quantities": {"about": "These are for the first supercell, and the charges that came out stable, except those whose energy is only an estimate. Each functional relaxes from the last one's structure, and stops once it's predicted to gain under 8 meV more (16 in r²SCAN, after its first step), so distances may be a few hundredths of an Å off its own minimum, or still the last one's. One k-point can split bonds that should be equal, by as much as 6% for a soft centre in a narrow gap, and so a splitting of that size doesn't show a real distortion. A guest's move off its site may be false too. Orbitals are Kohn–Sham ones at the supercell's one k-point, which misses the band edges, and count from that functional's own valence-band top with no correction for the cell's charge, so they aren't transition levels. The nearest atoms needn't all be bonded.", "host_band_edges_on_r²SCAN's_structure_with_the_mean_potentials_aligned": {"r²SCAN": {"valence_band_top_eV": 0.0, "conduction_band_bottom_eV": 0.93}, "HSE06": {"valence_band_top_eV": -0.17, "conduction_band_bottom_eV": 1.19}}, "host_static_permittivity_in_r²SCAN_principal_values": [13.6, 13.6, 13.6], "r²SCAN": {"moments_and_shares": "within VASP's atomic spheres", "nearest_atoms_of_the_replaced_atom_Å": {"Ga": [2.45, 2.45, 2.45, 2.45]}, "by_charge": {"-1": {"no_atom_moved_in_this_functional": true, "nearest_atoms_Å": {"Ga": [2.37, 2.37, 2.37, 2.37]}, "guest_off_its_site_Å": 0.02, "largest_move_of_a_host_atom_Å": 0.1, "the_cell's_moment_μB": 0, "highest_filled_orbital": {"eV": 0.01, "percent_on_the_guest": 5}, "lowest_empty_orbital": {"eV": 1.89, "percent_on_the_guest": 0}}}}, "HSE06": {"moments_and_shares": "Hirshfeld's and Voronoi's, in our DFT code", "nearest_atoms_of_the_replaced_atom_Å": {"Ga": [2.45, 2.45, 2.45, 2.45]}, "by_charge": {"0": {"nearest_atoms_Å": {"Ga": [2.37, 2.37, 2.41, 2.41]}, "guest_off_its_site_Å": 0.01, "largest_move_of_a_host_atom_Å": 0.08, "the_cell's_moment_μB": 1, "moment_on_the_guest_μB": 0.1, "highest_filled_orbital": {"eV": -0.08, "percent_on_the_guest": 6}, "lowest_empty_orbital": {"eV": 0.25, "percent_on_the_guest": 9}}, "-1": {"no_atom_moved_in_this_functional": true, "nearest_atoms_Å": {"Ga": [2.37, 2.37, 2.37, 2.37]}, "guest_off_its_site_Å": 0.02, "largest_move_of_a_host_atom_Å": 0.1, "the_cell's_moment_μB": 0, "highest_filled_orbital": {"eV": -0.06, "percent_on_the_guest": 6}, "lowest_empty_orbital": {"eV": 2.35, "percent_on_the_guest": 1}}}}, "DD-RSH-CAM": {"moments_and_shares": "Hirshfeld's and Voronoi's, in our DFT code", "nearest_atoms_of_the_replaced_atom_Å": {"Ga": [2.45, 2.45, 2.45, 2.45]}, "by_charge": {"0": {"nearest_atoms_Å": {"Ga": [2.38, 2.38, 2.41, 2.41]}, "guest_off_its_site_Å": 0.01, "largest_move_of_a_host_atom_Å": 0.08, "the_cell's_moment_μB": 1, "moment_on_the_guest_μB": 0.1, "highest_filled_orbital": {"eV": -0.06, "percent_on_the_guest": 6}, "lowest_empty_orbital": {"eV": 0.38, "percent_on_the_guest": 10}}, "-1": {"no_atom_moved_in_this_functional": true, "nearest_atoms_Å": {"Ga": [2.37, 2.37, 2.37, 2.37]}, "guest_off_its_site_Å": 0.02, "largest_move_of_a_host_atom_Å": 0.1, "the_cell's_moment_μB": 0, "highest_filled_orbital": {"eV": -0.03, "percent_on_the_guest": 7}, "lowest_empty_orbital": {"eV": 2.41, "percent_on_the_guest": 1}}}}}, "structure": {"host": {"relaxed_in": "r²SCAN", "relaxed_by": "our DFT code", "cell": {"a": 5.668}, "sites": [["Ga", "4a", 0, 0, 0], ["As", "4c", 0.25, 0.25, 0.25]], "starting_structure": "a measured one from the Crystallography Open Database"}, "defect_in_r²SCAN": {"supercell_vectors_Å": [[-8.502, 0.0, 8.502], [0.0, 8.502, 8.502], [-8.502, 8.502, 0.0]], "the_16_nearest_atoms_from_the_guest_by_charge_Å": {"-1": [["Ga", 1.38, 1.34, -1.38], ["Ga", -1.38, 1.34, 1.38], ["Ga", -1.36, -1.39, -1.36], ["Ga", 1.36, -1.39, 1.36], ["As", 0.02, 2.8, -2.82], ["As", -2.83, 2.81, 0.03], ["As", 2.83, 2.81, -0.02], ["As", -0.02, 2.81, 2.83], ["As", -2.82, -0.05, -2.82], ["As", 2.82, -0.04, 2.83], ["As", 2.84, -0.01, -2.83], ["As", -2.84, -0.01, 2.84], ["As", -0.01, -2.85, -2.82], ["As", 2.83, -2.85, 0.02], ["As", -2.83, -2.85, -0.01], ["As", 0.01, -2.85, 2.83]]}}}, "notes": {"on all the methods": ["Charges from +1 to −1 were calculated, in a supercell of 54 atoms whose images lie 12.0 Å apart. There, at one mean-value k-point, away from Γ, VASP relaxed twelve defect structures with PBEsol, and then, with r²SCAN, the best at each charge that the defect held. A relaxation stops, often at its first step in the second functional, once it is predicted to gain under 4 meV more in the first or 8 meV in the second (16 after its first step), and that gain is counted. One that runs out of steps may have up to 50 meV left. The size correction (after Kumagai and Oba) uses a static permittivity of 13.6. Of the structures in PBEsol, 4 began from random distortions, at a charge of −1. Where PBEsol left other forms near the best there, the lowest few were relaxed in r²SCAN too. That stage found no clearly lower state that is counted.", "Only the nearest neighbours are listed, so longer bonds may be left out.", "Every value leaves out spin–orbit coupling, which in r²SCAN narrows the host's gap by 0.11 eV (11%).", "The host was relaxed with its symmetry kept. On a coarser k-mesh that both codes took, VASP's gap with the supercell's PAW files differs from our DFT code's in HSE06 by −0.016 eV (−1.2%), and in DD-RSH-CAM by −0.075 eV (−4.7%). The conduction-band bottom is set by our DFT code's gap, so depths below it from VASP's cells would change by as much against VASP's own.", "DD-RSH-CAM's share of exact exchange comes from the electronic permittivity in r²SCAN, and wasn't made self-consistent. Fitted to the screening in the random-phase approximation on r²SCAN's bands, its inverse range is 1.20 Å⁻¹.", "The search can still miss a lower structure. In 91 settled defects of a random sample, twelve further random starting structures at each charge that they held lowered the least energy at some Fermi level by over 0.1 eV in 11, in r²SCAN's first supercell. The median of those falls was 0.4 eV (17% of the gap), and the largest 1.9 eV. Counting unstable charges too, 27 of 424 states fell by over 0.1 eV. This record's values include no such further random structures.", "To scale any error here, 0.1 eV is 7.4% of this crystal's gap in HSE06. The tests and other runs of ours that the methods' notes cite mostly used earlier builds of the programs."], "on r²SCAN": ["Aligned by the mean electrostatic potential, HSE06's valence-band top lies 0.17 eV below r²SCAN's, and its conduction-band bottom 0.25 eV above r²SCAN's, whose gap is 0.93 eV with the supercell's settings. Unless it is said below, a deep level stays put while those edges move, so its depth changes by that edge's shift.", "With r²SCAN, VASP also relaxed the states that are stable or nearly so in a larger supercell, of 128 atoms whose images lie 16.0 Å apart, and corrected them likewise. That changed their energies by −0.01 eV at −1. In that cell they and the perfect crystal were last relaxed with four k-points in place of one, which by itself changed their energies by up to 0.01 eV. The results include those changes, while the structures are the first cell's. Any other charge takes the change of the nearest one that was repeated. Counting from the valence-band top, the first cell alone gave (0/−1) shallow, about 0.03 eV from the valence-band top by a hydrogen-like model.", "The level (0/−1) is shallow: no deeper state of its hole was found by a search that began in PBEsol, and a hydrogen-like model with a calculated band mass of 0.41 free-electron masses binds it by roughly 0.03 eV.", "At a charge of −1, it has 4 Ga at 2.37 Å, where As had 4 Ga at 2.45 Å.", "With the Fermi level less than 0.41 eV below the conduction-band bottom its energy is below zero, so it would form until it had pushed the Fermi level back.", "The chemical potentials rest on energies at 0 K in r²SCAN, by our DFT code, of the elements, the host and any competing phases, each relaxed within its symmetry and searched for lower magnetic states in small cells. Those phases were picked from lists of known and predicted crystals by earlier calculations and learned potentials' estimates, so one may have been missed. Unmeasured cells that seem to be only the host with a little of the guest weren't counted."], "on HSE06": ["Our DFT code then relaxed the perfect cell and two of the defect's structures in HSE06, on the same lattice. The perfect cell's atoms hardly moved. The valence-band top is the perfect cell's highest level, moved by HSE06's step from its k-point to the true top, and the gap of 1.4 eV is HSE06's by our DFT code.", "A carrier is widely spread in the hybrid. In so small a cell such a hole's exchange with itself and the size correction tend to make its level too deep, and it may really be shallow.", "At each structure's end our DFT code searched for a lower electronic state, with the net spin free. The atoms were held in that search, so it can miss a state that is lower only once they have moved. For the states that count it found none more than 0.03 eV lower.", "With r²SCAN, VASP also relaxed the states that are stable or nearly so in a larger supercell, of 128 atoms whose images lie 16.0 Å apart, and corrected them likewise. That changed their energies by −0.01 eV at −1. In that cell they and the perfect crystal were last relaxed with four k-points in place of one, which by itself changed their energies by up to 0.01 eV. HSE06 wasn't run in that cell, and its energies at those charges are given the same changes. Any other charge takes the change of the nearest one that was repeated.", "As the Fermi level rises through the gap, the defect's charge goes from 0 to −1. (0/−1) lies 0.18 eV above the valence-band top and 1.17 eV below the conduction-band bottom. No positive state was found to be stable in the gap.", "Counting from the valence-band top, the study from r²SCAN's energies, in the same gap, has (0/−1) shallow, about 0.03 eV from the valence-band top by a hydrogen-like model.", "At a charge of −1, it has 4 Ga at 2.37 Å, where As had 4 Ga at 2.45 Å. At a charge of 0, with one unpaired electron and 33% of the atoms' spin on one Si, two As and two Ga, it has 4 Ga at 2.37 to 2.41 Å, where As had 4 Ga at 2.45 Å.", "The defect's own relaxation in HSE06 gained 0.00 eV at 0 and 0.00 eV at −1. At a charge of 0 a carrier has a wide orbital, which in so small a cell gains up to 0.11 eV too much by exchange with itself, so it may be bound that much less.", "The following capture's numbers are only for information, and aren't settled, since a carrier has a wide orbital, which so small a cell confines. At a charge of 0 the defect can capture an electron from the conduction-band bottom, which frees 1.17 eV. The atoms then move, by 0.9 amu^½ Å in mass-weighted distance, and give 0.08 eV to phonons, so the emission peaks at 1.10 eV. Of that relaxation, 0.03 eV is the correction for the cell's size, mostly for the ions' polarisation beyond it. The motion and its forces are only those within the cell. They relax too little within the cell for the phonons' energy to be told from noise, but by a classical estimate the band is 0.15 eV wide at half its height at 300 K. As it came, that energy is 33 meV, for a Huang–Rhys factor of 2.3, which is only for information. The two states' parabolas cross 3.9 eV up, which is the classical barrier to capture without light. Any error in HSE06's gap passes into these energies."], "on DD-RSH-CAM": ["Our DFT code then relaxed the perfect cell and two of the defect's structures in DD-RSH-CAM, on the same lattice. The perfect cell's atoms hardly moved. The valence-band top is the perfect cell's highest level, moved by DD-RSH-CAM's step from its k-point to the true top, and the gap of 1.6 eV is DD-RSH-CAM's by our DFT code. DD-RSH-CAM's share of exact exchange falls from 100% at short range to 9% at long range, which is the inverse of the crystal's electronic permittivity, and is half way between at 0.4 Å.", "A carrier is widely spread in the hybrid. In so small a cell such a hole's exchange with itself and the size correction tend to make its level too deep, and it may really be shallow.", "At each structure's end our DFT code searched for a lower electronic state, with the net spin free. The atoms were held in that search, so it can miss a state that is lower only once they have moved. For the states that count it found none more than 0.03 eV lower.", "With r²SCAN, VASP also relaxed the states that are stable or nearly so in a larger supercell, of 128 atoms whose images lie 16.0 Å apart, and corrected them likewise. That changed their energies by −0.01 eV at −1. In that cell they and the perfect crystal were last relaxed with four k-points in place of one, which by itself changed their energies by up to 0.01 eV. DD-RSH-CAM wasn't run in that cell, and its energies at those charges are given the same changes. Any other charge takes the change of the nearest one that was repeated.", "As the Fermi level rises through the gap, the defect's charge goes from 0 to −1. (0/−1) lies 0.26 eV above the valence-band top and 1.31 eV below the conduction-band bottom. No positive state was found to be stable in the gap.", "Counting from the valence-band top, the study from r²SCAN's energies, in HSE06's gap of 1.4 eV, has (0/−1) shallow, about 0.03 eV from the valence-band top by a hydrogen-like model.", "At a charge of −1, it has 4 Ga at 2.37 Å, where As had 4 Ga at 2.45 Å. At a charge of 0, with one unpaired electron and 33% of the atoms' spin on one Si, two As and two Ga, it has 4 Ga at 2.38 to 2.41 Å, where As had 4 Ga at 2.45 Å.", "The defect's own relaxation in DD-RSH-CAM gained 0.01 eV at 0 and 0.00 eV at −1. At a charge of 0 a carrier has a wide orbital, which in so small a cell gains up to 0.15 eV too much by exchange with itself, so it may be bound that much less.", "The following capture's numbers are only for information, and aren't settled, since a carrier has a wide orbital, which so small a cell confines. At a charge of 0 the defect can capture an electron from the conduction-band bottom, which frees 1.31 eV. The atoms then move, by 0.9 amu^½ Å in mass-weighted distance, and give 0.08 eV to phonons, so the emission peaks at 1.23 eV. Of that relaxation, 0.03 eV is the correction for the cell's size, mostly for the ions' polarisation beyond it. The motion and its forces are only those within the cell. They relax too little within the cell for the phonons' energy to be told from noise, but by a classical estimate the band is 0.15 eV wide at half its height at 300 K. As it came, that energy is 33 meV, for a Huang–Rhys factor of 2.3, which is only for information. The two states' parabolas cross 4.9 eV up, which is the classical barrier to capture without light. Any error in DD-RSH-CAM's gap passes into these energies."]}, "run_times": ["HSE06 single point, with a search for lower states, in our DFT code (54 atoms): 153 s on 8 vCPUs (AMD EPYC).", "HSE06 relaxation, with a search for lower states, in our DFT code (54 atoms): 97 s on 8 vCPUs (AMD EPYC).", "HSE06 band edges of the host in our DFT code (2 atoms): 4 s on 16 vCPUs (AMD EPYC).", "HSE06 relaxation, with a search for lower states, in our DFT code, 2 runs (54 atoms): 12 to 23 s each on one H200.", "DD-RSH-CAM single point, with a search for lower states, in our DFT code (54 atoms): 197 s on 8 vCPUs (AMD EPYC).", "DD-RSH-CAM relaxation, with a search for lower states, in our DFT code (54 atoms): 93 s on 8 vCPUs (AMD EPYC).", "DD-RSH-CAM band edges of the host in our DFT code (2 atoms): 6 s on 16 vCPUs (AMD EPYC).", "DD-RSH-CAM relaxation, with a search for lower states, in our DFT code, 2 runs (54 atoms): 19 to 30 s each on one H200.", "HSE06 single point, with a search for lower states, in our DFT code (54 atoms): 12 s on one H200.", "DD-RSH-CAM single point, with a search for lower states, in our DFT code (54 atoms): 14 s on one H200.", "HSE06 single point of a reference in our DFT code, 2 runs (2 atoms): 7 to 28 s each on 8 vCPUs (AMD EPYC).", "r²SCAN single point, with a search for lower states, in our DFT code, 2 runs (54 atoms): 32 to 59 s each on 8 vCPUs (AMD EPYC).", "r²SCAN single point of a reference in our DFT code, 2 runs (2 atoms): 2 to 5 s each on 8 vCPUs (AMD EPYC)."]}